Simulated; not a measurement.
{"formula": "SnO2", "space_group": "P4_2/mnm", "property": "relaxed structure and ground state", "method": {"name": "PBE+D3", "program": "dft", "in_general": "The crystal is relaxed with density functional theory in a plane-wave PAW code, using PBE+D3, with spin. That is PBE, a GGA functional, with the D3(BJ) correction for dispersion forces. DFT starts from a learned potential's guess (PET-MAD or PET-OMat) where that lies near the starting structure, and from the starting structure too where the guess goes far. A few collinear magnetic orders are tried wherever a moment survives, and the relaxation keeps the starting symmetry unless such an order lowers it. All this is at 0 K, for perfectly ordered crystals, without zero-point energy, spin–orbit coupling or a Hubbard U."}, "structure": {"cell": {"a": 4.794, "c": 3.23}, "sites": [["Sn", "2a", 0, 0, 0], ["O", "4f", 0.3062, 0.3062, 0]], "relaxed_in": "PBE+D3", "starting_structure": "a measured one from the Crystallography Open Database", "before_relaxation": {"space_group": "P4_2/mnm", "cell": {"a": 4.737, "c": 3.186}, "sites": [["Sn", "2a", 0, 0, 0], ["O", "4f", 0.3056, 0.3056, 0]]}}, "values": {"volume_Å3_per_atom": 12.37, "density_g_per_cm3": 6.74, "formation_energy_eV_per_atom": -1.71, "band_gap_eV": 0.84, "least_direct_gap_eV": 0.84, "magnetic_order": "none"}, "measured": ["Measured at an unlisted temperature: a = 4.737 Å and c = 3.186 Å (Bolzan et al., Acta Crystallographica B, 1997; COD 2101853). The relaxed volume is 3.8% larger. In the measured cell, the relaxed fractional coordinates put every atom within 0.01 Å of its measured place."], "notes_on_the_results": {"notes": ["Relaxed SnO₂: space group P4_2/mnm, 6 atoms in the primitive cell, 12.37 Å³ per atom, 6.74 g/cm³", "Neighbours: Sn has 6 O at 2.08 Å [SnO₆ octahedron, angles 78 to 102°]. O has 3 Sn at 2.08 Å. The shortest Sn–Sn distance is 3.23 Å.", "Formation energy: −1.710 eV per atom, from white Sn (space group I4_1/amd; PBE+D3 puts this form 49 meV per atom lower than grey Sn) and O₂ molecules.", "Magnetism: no moments survive from a start with parallel spins.", "Band gap (PBE+D3): 0.84 eV, direct, at Γ."]}, "run_times": {"this_calculation": ["PBE+D3 single point, 2 runs (6 atoms): 3 s (504 k-points) and 7 s (175 k-points, spin-polarised) on 4 vCPUs (Intel Xeon).", "PBE+D3 relaxation, 2 runs (6 atoms): 4 s (175 k-points, 5 steps) and 9 s (216 k-points, 3 steps) on 4 vCPUs (Intel Xeon).", "PBE+D3 single point with band energies, 2 runs (6 atoms, 300 k-points): 4 s (bands at 3 k-points) and 6 s (bands at 163 k-points) on 4 vCPUs (Intel Xeon).", "s-dftd3, D3 dispersion energies at several volumes (6 atoms): 1 s on 4 vCPUs (AMD EPYC).", "Together these used 2.3 vCPU-minutes."]}}